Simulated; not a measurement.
{"material": "amorphous Zn₅₆Sn₃₄W₁₀ oxide", "nominal_atomic_percent": {"O": 60.63, "Sn": 13.39, "W": 3.94, "Zn": 22.05}, "how_its_cells_were_made": "The learned potential PET-MAD-S 1.6 cooled 6 melts of about 100 atoms (starting temperature 3300 to 3600 K) at 73 to 78 K/ps, with its pressure corrected to DFT's, to 45% of their starting temperature, and then to 300 K in a few ps. VASP, in r²SCAN+rVV10 without spin, then relaxed each glass's atoms and volume at 0 K. Springs kept the hot anions from pairing. So fast a quench leaves more disorder than a real glass has, and the composition may really crystallise or unmix.", "cell": "Number 4 of 6. One cell's values scatter about the glass's.", "atoms_in_the_cell": {"O": 60, "Sn": 13, "W": 4, "Zn": 22}, "structure": {"method": "A learned potential's quench, last relaxed in r²SCAN+rVV10 by our DFT code.", "cubic_cell_side_angstrom": 10.758, "positions_angstrom": {"O": [[7.34, 7.81, 4.05], [0.01, 1.28, 0.38], [3.61, 9.45, 7.4], [8.89, 5.6, 2.72], [1.92, 7.24, 6.54], [5.97, 6.51, 1.49], [6.75, 0.64, 1.83], [0.53, 3.96, 10.74], [9.87, 3.48, 6.13], [10.03, 0.52, 5.14], [8.77, 6.37, 7.87], [8.95, 3.82, 8.75], [6.21, 7.27, 6.67], [4.35, 0.12, 5.09], [0.53, 6.43, 2.01], [3.06, 3.02, 2.93], [1.16, 1.39, 2.94], [9.93, 9.64, 9.82], [8.33, 2.76, 3.41], [0.29, 8.09, 8.1], [2.11, 4.76, 4.68], [3.61, 0.18, 2.01], [9.88, 6.25, 5.42], [1.62, 2.09, 5.5], [3.39, 5.15, 1.02], [6.3, 6.12, 9.58], [4.65, 8.92, 10.72], [9.29, 10.54, 2.54], [4.19, 4.1, 9.41], [8.42, 1.33, 9.84], [1.05, 9.78, 1.72], [8.89, 8.75, 6.55], [4.27, 7.98, 4.8], [7.85, 8.64, 1.18], [3.78, 1.59, 7.37], [9.13, 6.42, 10.64], [4.96, 5.34, 3.88], [0.19, 2.28, 8.64], [7.22, 0.28, 4.33], [8.76, 1.17, 7.27], [2.34, 10.33, 10.14], [1.01, 0.08, 7.26], [5.41, 0.65, 9.72], [7.39, 8.83, 9.16], [5.65, 2.52, 4.4], [3.63, 6.83, 8.63], [4.31, 5.1, 6.57], [0.13, 3.83, 3.13], [6.22, 2.94, 6.97], [5.54, 9.25, 2.76], [6.5, 10.46, 6.98], [8.88, 3.55, 0.58], [7.52, 5.0, 5.44], [2.93, 2.17, 10.73], [1.15, 5.26, 8.36], [10.42, 8.63, 4.25], [1.98, 9.95, 4.65], [1.65, 7.44, 10.19], [6.05, 3.26, 1.87], [3.36, 7.94, 2.38]], "Sn": [[2.75, 0.17, 6.32], [1.91, 0.82, 1.06], [10.18, 4.95, 1.27], [7.53, 9.63, 2.87], [5.41, 7.24, 3.26], [5.69, 4.28, 5.51], [3.67, 9.65, 3.58], [0.27, 10.4, 3.58], [8.02, 6.97, 5.95], [8.28, 10.53, 5.96], [9.19, 7.95, 9.1], [4.25, 2.17, 9.2], [10.68, 1.71, 6.71]], "W": [[9.77, 2.45, 10.09], [1.86, 6.89, 8.43], [1.63, 3.19, 3.95], [6.78, 2.09, 2.99]], "Zn": [[2.38, 4.07, 10.43], [5.28, 6.11, 7.93], [6.32, 8.0, 10.56], [0.85, 9.98, 8.98], [4.07, 9.81, 9.16], [8.09, 3.04, 7.19], [4.44, 4.23, 2.37], [3.21, 6.28, 5.47], [5.52, 1.25, 6.23], [10.23, 6.91, 3.54], [10.18, 4.99, 7.39], [2.33, 6.45, 1.85], [5.19, 10.58, 0.89], [9.19, 4.37, 4.4], [4.94, 5.49, 10.72], [7.24, 10.76, 8.92], [5.24, 8.9, 6.46], [9.87, 10.03, 0.84], [7.96, 5.23, 9.49], [2.65, 8.72, 0.59], [0.17, 8.06, 6.04], [7.93, 6.74, 1.53]]}}, "density": {"method": "The volume that VASP's r²SCAN+rVV10 gave after the learned potential's quench.", "known_error": "It was 4% from the measured density (root mean square) in 45 oxide glasses and dense films.", "g_per_cm3": 6.24}, "thermal_conductivity": {"method": "Calculated by the harmonic theory of Allen and Feldman, in r²SCAN+rVV10 without spin, by our plane-wave PAW DFT code. That relaxed the cell's atoms again at its volume, to 0.003 eV/Å, and found its force constants by perturbation theory, at 500 eV and Γ. They were interpolated to 4×4×4 wavevectors, with the long-ranged forces of the Born charges. A mode's diffusivity sums its couplings to the others by the heat flux, and we gave that sum's delta function a Gaussian's standard deviation of 1 meV, which is four spacings of the lower half of the modes. The modes have Bose–Einstein statistics, and the structure is frozen at every temperature. Anharmonicity, the long free paths of sound waves, any electrons' heat and a film's interfaces are left out.", "known_error": "It usually reads low, and it failed its check on films. For about 55 bulk oxide glasses at room temperature, it gave a median 0.8 of the measured value, and 0.65 to 1.1 for eight in ten. About a quarter of those were measured as diffusivities, which we multiplied by our own heat capacities. For 19 oxide and nitride films the median was 0.8 too, but that range was 0.5 to 1.6, and it predicted the changes between one laboratory's films no better than assuming none. In–Zn and In–Ga–Zn oxides read 0.45 to 0.75, and no oxide of Hf or Zr could be checked. Other temperatures are nearly unchecked, and the cold values can be much lower still, as Si₃N₄'s was at 100 K.", "at_300_k_w_per_m_k": 0.723, "along_x_y_and_z_at_300_k_w_per_m_k": [0.694, 0.711, 0.766], "by_temperature_w_per_m_k": {"100 K": 0.419, "150 K": 0.542, "200 K": 0.625, "250 K": 0.683, "300 K": 0.723, "400 K": 0.773, "500 K": 0.801, "600 K": 0.817}}, "dielectric_response": {"method": "Perturbation theory in r²SCAN+rVV10 by our DFT code, on a shifted 2×2×2 mesh, with the ions' part from the harmonic modes at Γ. One soft mode can dominate that part in a cell.", "known_error": "These weren't themselves checked against measurements. In 356 oxide cells both constants were a median 2% above those of a method in VASP, whose static constant erred by about 25% against measured oxides. That one was 1.6 to 1.8 times too high for five of nine films with much La or Zr, and only 0.4 to 0.6 of the four highest measured constants, those of Nb₂O₅, SrTa₂O₆, LaLuO₃ and a bismuth borate.", "electronic_dielectric_constant": 4.15, "static_dielectric_constant": 17.2, "mean_born_charges_e": {"O": -2.04, "Sn": 4.01, "W": 5.37, "Zn": 2.21}}, "run_times": ["r²SCAN+rVV10 relaxation, perturbation theory with a field and Allen–Feldman sums in our DFT code (99 atoms): 594 s on 16 vCPUs (AMD EPYC)."]}